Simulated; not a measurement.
{"formula": "ZnSnP14", "space_group": "Pnma", "property": "Bader charges", "method": {"name": "r²SCAN, with Bader's analysis of the density", "program": "our DFT code", "known_error": "In our tests on over 100 crystals, our DFT code's and VASP's mean charges of an element differed by 0.01 e in the median, and by about 0.3 e at most, in perchlorates, where our DFT code's match a calculation with all the electrons."}, "notes": ["Sites are numbered by element in the order of the structure's list, and are given only where an element's atoms differ by 0.05 e or more.", "A Bader charge is not an oxidation state: in a salt it's usually smaller, and in an alloy it also counts how the atoms share the space.", "Our own script averages the atoms' charges, and gives any maximum of the density on a bond between two like atoms of a non-metal or metalloid to those atoms.", "The values leave out spin–orbit coupling.", "The remaining notes are on the crystal's structure and ground state.", "The gap in r²SCAN is typically 20 to 30% too narrow, by our tests."], "structure": {"cell": {"a": 12.928, "b": 9.809, "c": 10.717}, "sites": [["Zn", "4c", 0.1728, 0.25, -0.0061], ["Sn", "4c", 0.3252, 0.25, 0.5936], ["P", "4c", 0.0262, 0.25, 0.8453], ["P", "4c", 0.0951, 0.25, 0.3946], ["P", "4c", 0.3168, 0.25, 0.8468], ["P", "4c", 0.4516, 0.25, 0.2228], ["P", "8d", 0.0239, 0.5776, 0.8521], ["P", "8d", 0.0573, 0.0825, 0.7135], ["P", "8d", 0.0874, 0.5773, 0.4101], ["P", "8d", 0.1434, 0.0523, 0.1242], ["P", "8d", 0.1869, 0.0785, 0.3204]], "relaxed_in": "r²SCAN", "starting_structure": "a calculated one from the Materials Project"}, "values": {"mean_charges_e": {"Zn": 0.69, "Sn": 0.83, "P": -0.11}, "charges_of_unlike_sites_e": {"P1": -0.36, "P2": -0.04, "P3": -0.36, "P4": -0.03, "P5": -0.03, "P6": -0.01, "P7": -0.01, "P8": -0.3, "P9": -0.01}, "mean_basin_volumes_Å3": {"Zn": 15.4, "Sn": 26.7, "P": 21.3}}, "ground_state": {"method": "r²SCAN", "program": "our DFT code", "energy_above_hull_meV_per_atom": 0, "magnetic_order": "none"}, "run_times": {"this_property": ["Our DFT code, r²SCAN single point with Bader charges (64 atoms, 36 k-points): 45 s on 16 vCPUs (AMD EPYC)."]}}